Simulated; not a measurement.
{"step": "AlCl2I* → AlCl2* + I*", "face": "D0₂₃-ZrAl₃(110)", "about": "Part of a network of reactions for the thermal atomic layer deposition of ZrAl3 on itself. The slab was cut from the crystal at rev-vdW-DF2's lattice (a = 4.007, c = 17.296 Å), and is 8.6 Å thick, with its lowest 57% of atoms held and Al outermost. In rev-vdW-DF2 it had the lowest surface energy of 26 endings of 5 low-index faces that aren't polar, each in its smallest cell, at chemical potentials midway between those of the film's equilibria with its two neighbouring solids. In rev-vdW-DF2's tests of this slab with Cl, CO and an adatom, a finer k-mesh than the energies' moved an energy of adsorption by up to 0.03 eV (1.9%), a wider cell (where the site was the same) by 0.01 eV (0.7%), and more held layers by 0.05 eV (3.6%), where the percentages are of those energies' mean size. The film is taken to be this form of the crystal, though it may grow in another, or be amorphous.", "method": "Plane-wave PAW DFT in our DFT code. rev-vdW-DF2 made the structures and vibrations, from starts that learned potentials proposed, and r²SCAN+rVV10, optB88-vdW and RPBE are single points on those structures. optB88-vdW is close kin to rev-vdW-DF2, so their agreement shows little, and RPBE has no dispersion, so it binds large fragments too weakly. A star marks what is adsorbed. Each fragment is alone in its cell on a clean face, where a film that grows is crowded and rough. Energies are electronic, with no zero-point energy unless they say so. The slab is Al66Zr18, with its lowest 48 atoms held, in a cell of 1.47 nm² by 25 Å, with a dipole correction. Its k-mesh is 2×2 shifted for structures and 3×3 shifted for energies, which are extrapolated from a Gaussian smearing of 0.2 eV. Each energy had a search for lower electronic states. rev-vdW-DF2's also tested for a magnet, and the other methods have spin only where it found one. Wavenumbers are with the slab held still, so by the reduced mass the stretch of a bond to one of its atoms is too low, by up to about half where that atom is much the lighter. Reactants and products are each at their lowest found, and apart, from runs that aren't among those timed here. Free molecules and solids were relaxed in rev-vdW-DF2 too, in cells and meshes of their own, and each method has one cutoff for them and the slab. Atoms count as bonded within 1.22 times the sum of their covalent radii plus 0.1 Å, and hollows of different stacking aren't told apart.", "search": "The learned potential PET-MAD began 18 scans and 40 guesses with the bonds half made, and refined the lowest, which it also tried at 24 other places. Another learned potential climbed from 32 copies of the lowest tops. DFT tried 4 of the lowest paths, and a lower one may exist. Moves between sites and conformers are taken to be faster than the step. One calculator jumped between all these structures, which is the likely cause of any warning on its trajectory's energy.", "known_errors": ["Against 15 barriers of small molecules on Ru, Rh, Ir and NiAl, derived from measurements (three are those of functionals that match molecular beams, one of them RPBE), the mean absolute error was 0.41 eV (46% of the mean size) in rev-vdW-DF2, 0.50 (55%) in r²SCAN+rVV10, 0.35 (39%) in optB88-vdW and 0.16 (18%) in RPBE. On average rev-vdW-DF2 put the 7 from the gas 0.56 eV (77%) too low, the 5 splittings on the surface 0.29 eV (31%) too low and the 3 recombinations 0.28 eV (22%) too high. In rev-vdW-DF2, 29 differences between them of over 0.2 eV (0.87 on average) were 58% off, and 86% had the right sign. So rev-vdW-DF2 missed our pass mark (0.2 eV and 25%, with differences under 50% off and 85% right in sign). RPBE met it. Trends between faces are barely tested. No measured case had a halogen, a precursor or a large ligand, or was on Mo or a silicide.", "In all 26 whole reactions that were checked against tabulated enthalpies (of metal halides, carbonyls and RuO₄), all four methods put the way from the gaseous precursor to the film too far uphill, by a mean 1.6 to 1.9 eV a molecule (47% to 57% of the mean size). Their spread doesn't show this error, and how it's shared among the steps is unknown.", "A random 162 steps were searched again on PET-MAD alone, about three times as hard and from another seed. In rev-vdW-DF2 its top was over 0.1 eV lower (about 14% of a typical barrier) in 24, and that much higher in 11. Only 10 of the lower ones were converged saddles that lead to the products, and those were at most 0.5 eV lower.", "As a test of the program alone, VASP made r²SCAN+rVV10 single points on the same structures for 1099 steps of smaller fragments without spin. Its barriers differed from our DFT code's by a mean 0.004 eV (0.6% of their mean size), and by at most 0.03."], "outcome": "The top is a saddle that was converged on DFT's forces, with a negative curvature along its mode. DFT relaxations from its two sides gave the structures before and after it. Those could stop at 0.05 eV/Å, so either may be a shelf and no true minimum. The saddle's mode hardly changes the reacting Al–I distance, so it's mainly another motion, such as a turn, a slide or an approach to the slab.", "top_above_the_reactants_eV": {"rev-vdW-DF2": 0.03, "r²SCAN+rVV10": 0.05, "optB88-vdW": 0.01, "RPBE": 0.0, "range": "0.05 eV, of values near zero (0.04 eV without RPBE)"}, "top_above_the_free_molecule_eV": {"rev-vdW-DF2": -2.34, "r²SCAN+rVV10": -2.41, "optB88-vdW": -2.31, "RPBE": -1.44, "range": "0.97 eV, 46% of their mean size (0.10 eV without RPBE)", "signs": "agree"}, "reaction_energy_eV": {"rev-vdW-DF2": -0.12, "r²SCAN+rVV10": -0.09, "optB88-vdW": -0.12, "RPBE": -0.24, "range": "0.15 eV, 105% of their mean size (0.03 eV without RPBE)", "signs": "agree"}, "rates": {"about": "By transition-state theory, at kT/h over the highest in free energy of the top and the two sides, with no tunnelling, diffusion or count of equivalent paths. Where two fragments meet, a constant is per site, and is to be multiplied by both coverages. The adsorbate's atoms vibrate harmonically on a rigid slab, with imaginary modes and those under 50 cm⁻¹ raised to that, which understates the entropy of what is loosely bound.", "°C": [200, 300, 400], "forward": {"rev-vdW-DF2_zero_point_change_to_the_top_eV": 0.0, "rev-vdW-DF2_prefactor_over_the_top_at_300_°C_per_s": "2.0e+12", "log10_rate_constant_per_s": {"rev-vdW-DF2": [12.0, 12.0, 12.1], "r²SCAN+rVV10": [11.7, 11.8, 11.9], "optB88-vdW": [12.2, 12.2, 12.2], "RPBE": [12.3, 12.3, 12.3], "range": [0.6, 0.5, 0.4], "range_without_RPBE": [0.5, 0.4, 0.3]}}, "backward": {"rev-vdW-DF2_zero_point_change_to_the_top_eV": 0.0, "rev-vdW-DF2_prefactor_over_the_top_at_300_°C_per_s": "5.2e+11", "log10_rate_constant_per_s": {"rev-vdW-DF2": [10.1, 10.4, 10.6], "r²SCAN+rVV10": [10.2, 10.4, 10.6], "optB88-vdW": [10.3, 10.6, 10.7], "RPBE": [9.2, 9.6, 9.9], "range": [1.1, 1.0, 0.8], "range_without_RPBE": [0.2, 0.2, 0.1]}}, "from_the_gas": {"about": "Of an ideal gas that is trapped at every collision, and then either leaves or takes this step, on 15 sites a nm².", "collisions_per_site_and_s_at_10_Pa": [5400.0, 4900.0, 4500.0], "log10_chance_per_collision": {"rev-vdW-DF2": [0.0, 0.0, 0.0], "r²SCAN+rVV10": [0.0, 0.0, 0.0], "optB88-vdW": [0.0, 0.0, 0.0], "RPBE": [0.0, 0.0, 0.0], "range": [0.0, 0.0, 0.0], "range_without_RPBE": [0.0, 0.0, 0.0]}}}, "in_rev-vdW-DF2": {"apart": {"AlCl2I*": "Al to 3 Al and 1 Zr; Cl to 1 Al (×2); I to 1 Al", "AlCl2*": "Al to 4 Al and 1 Zr; Cl to 1 Al", "I*": "I to 2 Al"}, "along_the_path": {"before": {"eV_against_the_top_on_the_structures_mesh": -0.02, "parting_Al1–I4_Å": 2.71, "bonded": "Al to 4 Al and 1 Zr; Cl to 1 Al (×2); I to 1 Al"}, "top": {"eV_against_the_top_on_the_structures_mesh": 0.0, "parting_Al1–I4_Å": 2.76, "bonded": "Al to 4 Al and 1 Zr; Cl to 1 Al; I to 1 Al"}, "after": {"eV_against_the_top_on_the_structures_mesh": -0.2, "parting_Al1–I4_Å": 3.86, "bonded": "Al to 4 Al and 1 Zr; Cl to 1 Al; I to 2 Al"}}, "at_the_top": {"bonds_to_the_slab_Å": {"Al1–Zr(s)": [2.83], "Al1–Al(s)": [2.93, 2.98, 3.0, 3.11], "Cl2–Al(s)": [2.36], "I4–Al(s)": [2.78]}, "own_bonds_Å": {"Al1–Cl2": 2.36, "Al1–Cl3": 2.19, "Al1–I4": 2.76}, "bader_charge_e": -1.19, "bader_charges_e": {"Al1": 1.21, "Cl2": -0.88, "Cl3": -0.82, "I4": -0.71}, "work_function_eV": {"clean": 4.21, "with_it": 4.64}, "d_band_centre_of_the_bonded_atoms_when_clean_eV": 1.24, "largest_move_of_a_slab_atom_Å": 0.14, "wavenumbers_cm-1": "12i 34 48 79 89 106 111 167 184 246 301 419", "structure_Å": "Al1 0.00 0.00 1.36; Cl2 0.17 -2.21 2.15; Cl3 1.72 0.78 2.48; I4 -2.25 0.57 2.85; Zr(s) -0.16 0.21 -1.46; Al(s) -0.64 2.71 -0.04; Al(s) -2.63 0.69 0.10; Al(s) 2.47 -0.29 -0.29; Al(s) 0.42 -2.45 -0.19"}}, "notes": ["No barrier was sought between the gas and its adsorbed state."], "run_times": ["a search for a fragment's poses with the learned potential PET-MAD (88 atoms): 383 s on 16 vCPUs (Intel Xeon).", "a search for a step's saddles with the learned potential PET-MAD (88 atoms): 807 s on 16 vCPUs (Intel Xeon).", "rev-vdW-DF2 search for a saddle and its ends in our DFT code, with the learned potential PET-MAD choosing the steps, 2 runs (88 atoms): 444 to 1,033 s each on 16 vCPUs (Intel Xeon).", "rev-vdW-DF2 relaxation of a slab in our DFT code (84 atoms): 34 s on 16 vCPUs (Intel Xeon).", "rev-vdW-DF2 single point on a slab in our DFT code, with a search for lower electronic states, 3 runs (84 to 88 atoms): 63 to 272 s each on 16 vCPUs (AMD EPYC, Intel Xeon).", "r²SCAN+rVV10 single point on a slab in our DFT code, with a search for lower electronic states, 2 runs (84 to 88 atoms): 99 to 138 s each on 16 vCPUs (AMD EPYC).", "optB88-vdW single point on a slab in our DFT code, with a search for lower electronic states, 2 runs (84 to 88 atoms): 56 to 79 s each on 16 vCPUs (AMD EPYC, Intel Xeon).", "RPBE single point on a slab in our DFT code, with a search for lower electronic states, 2 runs (84 to 88 atoms): 31 to 35 s each on 16 vCPUs (AMD EPYC).", "searches for saddles and their ends with a learned potential, and not DFT (88 atoms): 28 s on one shared H100.", "rev-vdW-DF2 force constants of an adsorbate by finite differences in our DFT code (88 atoms): 302 s on 16 vCPUs (AMD EPYC)."]}